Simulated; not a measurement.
{"formula": "CoPt3O6", "space_group": "Cmmm", "property": "band gap", "method": {"name": "HSE06, without phonons or spin–orbit coupling, but for the values that name the coupling", "program": "dft", "known_error": "In our tests on 44 magnetic insulators of 3d metals, HSE06 missed the measured gap, mostly an edge of absorption, by 0.7 eV on average, and was usually too wide."}, "notes": ["Whether the gap is direct is judged in the zone of the magnetic cell, which is twice as large as the crystal's primitive cell and folds its bands.", "HSE06 can hold up moments and open a false gap in a compound that is really a metal, as many with one d electron or a mixed valence are.", "That is with the moments along c, and is only an estimate, since a magnet's band edges may be other states in the two methods.", "The remaining notes are on the crystal's structure and ground state.", "r²SCAN+U can choose the wrong magnetic order, or give one to a crystal that really has none."], "structure": {"cell": {"a": 7.067, "b": 9.928, "c": 3.187}, "sites": [["Co", "2a", 0, 0, 0], ["Pt", "2b", 0.5, 0, 0], ["Pt", "4f", 0.25, 0.25, 0.5], ["O", "4j", 0, 0.1482, 0.5], ["O", "8p", 0.2133, 0.3725, 0]], "relaxed_in": "r²SCAN+U (U = 2.3 eV on Co)", "starting_structure": "a calculated one from the Materials Project"}, "values": {"band_gap_eV": 1.28, "gap_type": "indirect", "least_direct_gap_eV": 1.33, "band_gap_with_spin_orbit_eV": 1.23, "sizes_of_the_largest_moments_within_atomic_spheres_μB": {"Co": 2.68}}, "ground_state": {"method": "r²SCAN+U", "program": "dft", "energy_above_hull_meV_per_atom": 0, "band_gap_eV": 0.52, "band_gap_with_spin_orbit_eV": 0.47, "magnetic_order": "antiferromagnetic"}, "notes_on_the_results": {"notes": ["The gap with spin–orbit coupling is HSE06's, less the 0.05 eV that the coupling takes from the gap in r²SCAN+U on this structure."]}, "run_times": {"this_property": ["HSE06 single point with band energies (20 atoms, 45 k-points, bands at 4 k-points, spin-polarised): 2.7 min on 16 vCPUs (AMD EPYC)."]}}